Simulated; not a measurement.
{"formula": "Ba2ScAlTe5", "space_group": "Cmc2_1", "property": "relaxed structure and formation energy", "method": {"name": "r²SCAN+rVV10", "program": "dft", "known_error": "On compounds with a large volume per atom in our tests, it missed measured formation enthalpies by 0.06 eV per atom and volumes by 1.7% on average. Its competing phases and elements may have used any of our builds. Put on one zero, their energies agreed within 0.13 meV per atom in nine of ten, but about one magnetic run in fifty ended in another state."}, "notes": ["A learned potential took the relaxation's first steps, and DFT finished it. No distortion of lower symmetry was looked for, except any that an order of spins or orbitals brings, so the crystal may be unstable against one.", "The values with spin–orbit coupling rest on a further run, with no atom moved. All the others leave it out.", "The hull is built from a list of measured and predicted phases of these elements, in the same method. Most of those were relaxed by a learned potential and then loosely by DFT, which in a few left the potential's cell as it was.", "In our tests the cohesive energies of 22 transition metals missed by 0.4 eV per atom on average, and a compound carries its elements' errors in proportion.", "A label such as Ba1 counts that element's sites, in the structure's order.", "The formation energy is relative to bcc Ba, hcp Sc (ferromagnetic in r²SCAN+rVV10, unlike the real metal; the moments lower that metal by about 40 meV per Sc atom), fcc Al and trigonal Te.", "Our list of phases has no other structure of this formula, so none was compared.", "The gap in r²SCAN+rVV10 is typically 20 to 30% too narrow, by our tests.", "With spin–orbit coupling a gap in r²SCAN+rVV10 is usually too narrow, so it needn't be nearer the real one than the gap without."], "structure": {"cell": {"a": 4.408, "b": 19.972, "c": 14.038}, "sites": [["Ba", "4a", 0, 0.1219, 0], ["Ba", "4a", 0, 0.1288, 0.3675], ["Sc", "4a", 0, 0.2065, 0.6626], ["Al", "4a", 0, 0.4367, 0.2573], ["Te", "4a", 0, 0.0496, 0.6493], ["Te", "4a", 0, 0.2952, 0.0271], ["Te", "4a", 0, 0.3093, 0.3109], ["Te", "4a", 0, 0.3479, 0.6819], ["Te", "4a", 0, 0.5004, 0.4161]], "relaxed_in": "r²SCAN+rVV10", "before_relaxation": {"source": "a calculated one from the Alexandria database", "space_group": "Cmc2_1", "cell": {"a": 4.44, "b": 20.448, "c": 14.124}, "sites": [["Ba", "4a", 0, 0.1231, 0], ["Ba", "4a", 0, 0.1267, 0.3697], ["Sc", "4a", 0, 0.2078, 0.6623], ["Al", "4a", 0, 0.4329, 0.2544], ["Te", "4a", 0, 0.0545, 0.6455], ["Te", "4a", 0, 0.294, 0.0266], ["Te", "4a", 0, 0.3081, 0.3102], ["Te", "4a", 0, 0.3467, 0.6831], ["Te", "4a", 0, 0.4975, 0.4124]]}}, "values": {"formation_energy_eV_per_atom": -1.523, "energy_above_hull_meV_per_atom": 7, "cohesive_energy_eV_per_atom": 4.29, "band_gap_eV": 1.23, "gap_is_direct": false, "least_direct_gap_eV": 1.37, "density_g_per_cm3": 5.29, "volume_Å3_per_atom": 34.33, "magnetic_order": "none", "formation_energy_with_spin_orbit_eV_per_atom": -1.514, "band_gap_with_spin_orbit_eV": 0.99, "least_direct_gap_with_spin_orbit_eV": 1.12, "dimensions_of_bonding": 3, "is_polar": true, "nearest_neighbours_Å": {"Al–Te": 2.57, "Sc–Te": 2.84, "Ba–Te": 3.43}, "neighbours": {"Ba1": "8 Te at 3.43 to 4.02 Å", "Ba2": "8 Te (7 at 3.44 to 3.69 and 1 at 4.26 Å) [1 more Te at 4.70 Å]", "Sc": "6 Te at 2.84 to 3.14 Å [ScTe₆ octahedron, uneven bonds, angles 84 to 98°]", "Al": "4 Te (1 at 2.57, 1 at 2.65 and 2 at 2.69 Å) [AlTe₄ tetrahedron, angles 103 to 116°]", "Te1": "2 Al at 2.69 Å (110° apart), 1 Sc at 3.14 Å and 2 Ba at 4.02 and 4.26 Å", "Te2": "2 Sc at 2.91 Å (98° apart) and 3 Ba (1 at 3.48 and 2 at 3.49 Å)", "Te3": "1 Al at 2.65 Å, 2 Sc at 3.05 Å and 3 Ba (1 at 3.69 and 2 at 3.71 Å)", "Te4": "1 Sc at 2.84 Å and 4 Ba (2 at 3.43 and 2 at 3.44 Å)", "Te5": "1 Al at 2.57 Å and 4 Ba (2 at 3.45 and 2 at 3.49 Å)"}, "shortest_distances_of_other_pairs_Å": {"Sc–Al": 3.85}, "lowest_mixture_of_other_formulas": [{"formula": "BaAl2Te4", "space_group": "P4/nbm", "share_of_atoms": 0.389, "formation_energy_eV_per_atom": -1.061, "structure_is_from": "the Materials Project"}, {"formula": "BaSc2Te4", "space_group": "Pnma", "share_of_atoms": 0.389, "formation_energy_eV_per_atom": -1.666, "structure_is_from": "the Materials Project"}, {"formula": "BaTe", "space_group": "Fm-3m", "share_of_atoms": 0.222, "formation_energy_eV_per_atom": -2.114, "structure_is_from": "the Materials Project"}], "energy_above_that_mixture_meV_per_atom": 7}, "notes_on_the_results": {"notes": ["Through its 8 Te, Ba1 shares faces with 3 Ba, edges with 3 Ba, 3 Sc and 2 Al, and corners with 4 Ba, 3 Sc and 2 Al. Through its 8 Te, Ba2 shares faces with 3 Ba and 1 Sc, edges with 3 Ba and 2 Sc, and corners with 4 Ba, 2 Sc and 5 Al. Through its 6 Te, Sc shares a face with 1 Ba, edges with 5 Ba, 2 Sc and 2 Al, and corners with 5 Ba. Through its 4 Te, Al shares edges with 2 Ba and 2 Sc, and corners with 7 Ba and 2 Al (Al–Te–Al 110°).", "No moments survive from a start with parallel spins.", "The band gap is indirect, from Γ to the zone-boundary point k = (0, 1, 0). The least direct gap lies at Γ. Here k is in the reciprocal axes of the conventional cell."]}, "run_times": {"relaxation_and_ground_state": ["The learned potential PET-MAD, first guess at the structure, which DFT may not use (18 atoms): 13 s on 4 vCPUs (AMD EPYC).", "r²SCAN+rVV10 single point, 2 runs (18 atoms): 20 s (10 k-points) and 54 s (20 k-points, spin-polarised) on 4 vCPUs (AMD EPYC).", "r²SCAN+rVV10 single point (18 atoms, 80 k-points): 27 s on 16 vCPUs (AMD EPYC).", "r²SCAN+rVV10 relaxation (18 atoms, 20 k-points, 7 steps): 30 s on 16 vCPUs (AMD EPYC).", "r²SCAN+rVV10 single point with band energies, 2 runs (18 atoms, 20 k-points): 15 s (bands at 10 k-points) and 38 s (bands at 54 k-points) on 16 vCPUs (AMD EPYC).", "r²SCAN+rVV10+SOC single point with band energies, 2 runs (18 atoms, 10 k-points): 34 s (bands at 10 k-points) and 62 s (with a search for the band edges over many further k-points) on 16 vCPUs (AMD EPYC).", "Together these used 61 vCPU-minutes."]}}